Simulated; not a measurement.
{"formula": "TaRhCu", "space_group": "Imm2", "property": "plasma frequency and Fermi velocity", "method": {"name": "r²SCAN", "program": "The DFT code and BoltzTraP2 26.3.1", "known_error": "In our tests on 28 metals, its plasma frequencies missed the measured ones by 13% in the median and were mostly too high, most of all in the magnets Fe and FeSn, at 1.7 and 2.6 times the measured."}, "notes": ["BoltzTraP2 interpolated the bands from 711 irreducible k-points. The sums over the Fermi surface are at 300 K, without spin–orbit coupling. The plasma frequency is Drude's, unscreened. All electrons are taken to have one mean free path λ, which isn't calculated. Correlations that make electrons heavier are left out."], "structure": {"cell": {"a": 2.885, "b": 3.648, "c": 8.177}, "sites": [["Ta", "2a", 0, 0, 0], ["Rh", "2a", 0, 0, 0.3291], ["Cu", "2a", 0, 0, 0.6681]], "relaxed_in": "r²SCAN", "starting_structure": "a calculated one from the Alexandria database"}, "values": {"plasma_frequency_eV": 4.85, "rms_fermi_velocity_1e5_m_per_s": 4.73, "resistivity_times_mean_free_path_1e-16_ohm_m2": 10.6, "lowest_plasma_frequency_eV": 3.36, "highest_plasma_frequency_eV": 5.56, "resistivity_times_mean_free_path_along_best_axis_1e-16_ohm_m2": 8.25, "resistivity_times_mean_free_path_along_worst_axis_1e-16_ohm_m2": 21.2}, "ground_state": {"method": "r²SCAN", "program": "dft", "energy_above_hull_meV_per_atom": 21, "magnetic_order": "none"}, "notes_on_the_results": {"notes": ["The plasma frequency is 5.56 eV along b, 5.31 along a and 3.36 along c, with a root mean square of 4.85. On their own k-mesh, these sums have 0.58 states per eV and atom at the Fermi level.", "The resistivity times λ is 8.25 × 10⁻¹⁶ Ω m² along a, 8.65 along b and 21.2 along c, with a harmonic mean of 10.6."]}, "run_times": {"this_property": ["r²SCAN single point with band energies, 3 runs (3 atoms, 1,125 k-points): from 11 s (bands at 308 k-points) to 20 s (bands at 711 k-points) on 4 vCPUs (AMD EPYC), summing to 50 s.", "BoltzTraP2, band interpolation and Boltzmann transport, 2 runs (3 atoms, 3 bands): 7 s (308 irreducible k-points) and 10 s (711 irreducible k-points) on 4 vCPUs (AMD EPYC).", "Together these used 4.5 vCPU-minutes."]}}